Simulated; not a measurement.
{"formula": "Pd12In3Ge", "space_group": "P4/mmm", "property": "optical response and colour of a metal", "method": {"name": "r²SCAN", "program": "dft", "known_error": "In our tests on 21 metals, its reflectance near 633 nm missed the measured one by 4 percentage points in the median, but by 19 to 28 in copper, TiN and AuAl₂, and in an earlier test by 38 in VN."}, "notes": ["The spectrum is that of independent particles, without local fields or spin–orbit coupling. The free electrons' damping isn't calculated, but taken as 0.1 eV. The transitions between bands are smeared by 0.1 eV, and their lifetimes, which would smooth peaks and dips, are left out.", "A reflectance is a flat surface's at normal incidence, and the colour is that of its mirror reflection in daylight. They and ε are means over polarisations. The film is free-standing and has that mean ε, and the sunlight is AM1.5G. The sphere is far smaller than the wavelength, and a value for a range is a mean over photon energy.", "The lowest plasmon is taken as the first energy at which ε₁ rises through zero with an ε₂ under 2, or under 5 if that zero is sharp."], "structure": {"cell": {"a": 3.98, "c": 15.852}, "sites": [["Pd", "1a", 0, 0, 0], ["Pd", "1b", 0, 0, 0.5], ["Pd", "2g", 0, 0, 0.2558], ["Pd", "4i", 0, 0.5, 0.1273], ["Pd", "4i", 0, 0.5, 0.3827], ["In", "1c", 0.5, 0.5, 0], ["In", "2h", 0.5, 0.5, 0.2535], ["Ge", "1d", 0.5, 0.5, 0.5]], "relaxed_in": "r²SCAN", "starting_structure": "a calculated one from the Alexandria database"}, "values": {"unscreened_plasma_energy_of_free_electrons_eV": 4.0, "least_unscreened_plasma_energy_over_polarisations_eV": 3.54, "polarisation_of_plasmon_and_onset": "across c", "lowest_plasmon_eV": null, "interband_onset_eV": null, "reflectance_percent": {"450 nm": 62, "550 nm": 66, "633 nm": 68, "650 nm": 67}, "permittivity_at_633_nm": {"ε1": -11, "ε2": 32}, "interband_ε2": {"0.5 eV": 63, "0.75 eV": 35, "1 eV": 25, "1.25 eV": 27, "1.5 eV": 41, "2 eV": 29, "3 eV": 11, "5 eV": 5.5}, "plasmonic_quality_−ε1/ε2_at_633_nm": 0.36, "colour_CIELAB": {"L*": 85, "a*": 0, "b*": 4, "C*": 4}, "sunlight_absorbed_by_an_opaque_piece_percent": 37, "daylight_through_a_10_nm_film_percent": 18, "width_of_hyperbolic_range_eV": 0.0, "absorption_of_a_small_sphere_in_water_um2_per_um3": {"400 to 700 nm": 14, "700 to 1350 nm": 3.8}, "mean_interband_ε2_from_800_to_2500_nm": 34}, "ground_state": {"method": "r²SCAN", "program": "dft", "energy_above_hull_meV_per_atom": 47, "magnetic_order": "none"}, "notes_on_the_results": {"notes": ["The free electrons' plasma energy is 4.00 eV (4.2 across c and 3.5 along c). The plasmon is given for light polarised across c, where the crystal conducts best. That polarisation's ε₁ first rises through zero at 1.00 eV, but with an ε₂ of 26 that is too damped to count as a plasmon. That polarisation has no plasmon up to 24 eV.", "Up to 8 eV, the mean ε₂ of the transitions between bands has a local peak of 43 at 1.6 eV. For light polarised across c, the ε₂ of the transitions between bands is already over 1 at 0.3 eV, the lowest energy that is looked at, so no onset is given.", "The absorption of a small sphere of it in water has no strong, clear peak between 0.5 and 5 eV, but rises to 89 μm² per μm³ by 5 eV. The sphere's plasmon needs ε₁ near −3.5 and a small ε₂.", "From 6.67 eV to 6.76 eV, ε₁ is negative for one polarisation and positive for another, and that is the widest of several such stretches. But to count as hyperbolic it has to be larger in size than ε₂ in both, and no such range is 0.05 eV wide. Within that stretch it comes nearest at 6.71 eV, where ε is −0.04 + 3.8i across c and 0.04 + 3.8i along c."]}, "run_times": {"this_property": ["r²SCAN single point with independent-particle optics (16 atoms, 256 k-points, 128-point k-mesh for the optics, 272 bands, k·p interpolation between the k-points): 2.5 min on 4 vCPUs (AMD EPYC)."]}}